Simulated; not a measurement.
{"formula": "Mg3HgO4", "space_group": "Cmmm", "property": "point defect", "of": {"defect": "O vacancy", "site": ["O", "4h", 0.2184, 0, 0.5]}, "method": {"name": "HSE06 supercell at one k-point, with the atoms held where r²SCAN left them after a search in PBEsol, and corrected for its size", "program": "VASP 6.6.1, with our DFT code for the band gap and the permittivities, and pydefect 0.10.1 for the correction", "known_error": "Seven anion vacancies' levels were 0.5 eV from measured ones on average."}, "notes": ["The remaining notes are on the crystal's structure and ground state.", "The gap in r²SCAN is typically 20 to 30% too narrow, by our tests."], "caution": "Some of these results are doubtful; see the notes after them.", "structure": {"cell": {"a": 6.297, "b": 8.805, "c": 3.1}, "sites": [["Mg", "2a", 0, 0, 0], ["Mg", "4f", 0.25, 0.25, 0.5], ["Hg", "2b", 0.5, 0, 0], ["O", "4h", 0.2184, 0, 0.5], ["O", "4i", 0, 0.2371, 0]], "relaxed_in": "r²SCAN", "starting_structure": "a guess, made by putting other elements into a known structure and scaling its cell"}, "values": {"host_band_gap_eV": 2.15, "stable_charges": [2, 0], "further_charges_may_be_stable": true, "transition_levels": [{"charges": "+2/0", "above_valence_band_eV": 1.13, "below_conduction_band_eV": 1.02}]}, "ground_state": {"method": "r²SCAN", "program": "our DFT code", "energy_above_hull_meV_per_atom": 171, "magnetic_order": "none"}, "notes_on_the_results": {"notes": ["Charges from +2 to 0 were calculated, in a supercell of 96 atoms whose images lie 10.8 Å apart. There, at one mean-value k-point, away from Γ, VASP relaxed seven defect structures with PBEsol, and then, with r²SCAN, the best at each charge that the defect held. A relaxation stops, often at its first step in the second functional, once it is predicted to gain under 4 meV more in the first or 8 meV in the second, and that gain is counted. One that runs out of steps may have up to 50 meV left. The size correction (after Kumagai and Oba) uses a static permittivity of 18 to 22 by axis. Of two sites it is on the one that is lowest at a charge of +2, by 0.82 eV in PBEsol. Its other charges were started only there, and on another site its levels may differ.", "VASP then ran HSE06 on three of the defect's structures and on the perfect cell, with the atoms held. Those are the states that were stable in r²SCAN or might become so, and the hybrid hasn't tested any other charge. The valence-band top is the perfect cell's highest level, moved by r²SCAN's step from its k-point to the true top, and the gap of 2.1 eV is HSE06's by our DFT code. These values leave out spin–orbit coupling, which narrows the ground state's gap by 0.05 eV.", "As the Fermi level rises through the gap, the defect's charge goes from +2 to 0. (+2/0) lies 1.13 eV above the valence-band top and 1.02 eV below the conduction-band bottom. It takes more than one electron at once, but there the charge +1 lies 0.05 eV higher, so near that a negative U isn't shown. No negative state was found to be stable in the gap.", "Counting from the valence-band top, the study from r²SCAN's energies, in the same gap, has (+2/0) at 1.18 eV.", "At a charge of +2, its 4 nearest Mg (at first 2.07 to 2.21 Å away) move about 0.2 Å outwards, and its 2 nearest Hg (at first 2.35 Å away) move about 0.1 Å inwards. At a charge of 0, its 4 nearest Mg (at first 2.07 to 2.21 Å away) move about 0.2 Å outwards, and its 2 nearest Hg (at first 2.35 Å away) move about 0.45 Å inwards.", "No run was made at a negative charge, since the search stops where PBEsol shows no level of the defect's own for more electrons, so such a state isn't ruled out."]}, "run_times": {"this_property": ["Our DFT code, r²SCAN single point (8 atoms, 120 k-points): 4 s on 4 vCPUs (AMD EPYC).", "Our DFT code, HSE06 single point with band energies (8 atoms, 225 k-points, bands at 4 k-points): 50 s on 16 vCPUs (AMD EPYC).", "Our DFT code, r²SCAN single point with band energies (8 atoms, 250 k-points, bands at 4 k-points): 4 s on 4 vCPUs (AMD EPYC).", "Our DFT code, r²SCAN DFPT Γ-point phonons, permittivity and Born charges with their ground state (8 atoms, 180 k-points, further k-points of its own for the field's response): 21 s on 16 vCPUs (AMD EPYC).", "pydefect, finite-size charge corrections, 9 runs: 2 to 4 s each on 4 vCPUs, summing to 26 s.", "Its runs, timed or not, include those on the perfect crystal, and the semilocal search for the defect's structures."]}}